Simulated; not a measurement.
{"material": "P-62m Pd₂Si(0001) on Pnma IrSi(010)", "family": "joints between two conductors", "design": {"substrate": "IrSi", "film": "Pd2Si", "fit": 1}, "method": "One abrupt interface between two stoichiometric slabs in vacuum, at 0 K, with the film strained to the substrate. Indices are on the axes of each space group's standard setting. Each crystal was relaxed beforehand in r²SCAN+rVV10 in VASP. The learned potential PET-MAD ranked its faces and endings, and with D3 chose the arrangement, and but for magnetic metals and some other magnets set the film's thinning and inner displacements and each slab's far face, which DFT holds as they are. r²SCAN+rVV10 in our DFT code (PAW, 480 eV, dipole correction) relaxed up to 6 Å on each side of the interface, and the same atoms of each slab alone, for up to three pairs of endings. The values are those of the pair with the highest work of separation less the cost of its two cuts, which is the potential's less what the bare slabs gain in DFT.", "check_against_measurements": {"summary": "The works were compared with published values for 30 pairs. The 6 pairs of solid elements, whose values rest on estimated surface energies, were 0.27 J/m² off (root mean square), but the 24 of a metal on a carbide, nitride or boride, mostly measured as liquid drops and then raised by 28% (the median by which the solid metals' calculated surface energies exceed their liquids' measured surface tensions), were 1.3 J/m² too high on average, and their differences hardly beat predicting none (1.15 against 1.26 J/m²). The work functions of 41 faces, nearly all of elements, were 0.31 eV off, and 0.11 eV too low on average. Works between other compounds, and the distance, are unchecked. About a fifth of the library was added after this comparison: most of its magnets, ordered alloys and semimetals, every crystal of over 24 atoms, and those with Pr, Nd or a noble gas.", "properties": {"work of separation": {"bar": "missed, with an error in a change of 1.18 J/m², against a bar of 0.45 and 1.44 for predicting no change", "least_change_taken_as_resolved": "1.45 J/m²"}, "contact potential": {"bar": "missed, with an error in a change of 0.41 eV, against a bar of 0.30 and 0.82 for predicting no change", "least_change_taken_as_resolved": "0.45 eV"}}}, "warnings": ["Nothing tests whether the two crystals would react, or whether this interface could be grown. Other faces, endings or oxygen contents can give very different values."], "caution": "Some of these results are doubtful; see the notes after them.", "substrate": {"formula": "IrSi", "space_group": "Pnma", "lattice_lengths_A": [5.529, 3.248, 6.244], "face": "(010)", "cells_in_the_ending": 1, "outer_planes_before_relaxing": "Ir₂Si₂, Ir₂Si₂ at 1.6 Å", "bare_work_function_eV": 5.0}, "film": {"formula": "Pd2Si", "space_group": "P-62m", "lattice_lengths_A": [6.466, 6.466, 3.492], "face": "(0001)", "cells_in_the_ending": 1, "outer_planes_before_relaxing": "Pd₃Si, Pd₃Si₂ at 1.7 Å", "note": "The lattice lengths are the unstrained crystal's, and the bare levels the strained film's.", "bare_work_function_eV": 4.69}, "fit": "2 cells of Pd₂Si(0001) on 2 of IrSi(010), with [1-210] along [001], in 69.0 Å² and 136 atoms; the film is strained by −1.3% and −3.4% in the plane and +4.1% along its normal", "values": {"work_of_separation_J_per_m2": 3.34, "shortest_distance_across_A": 2.25, "contact_potential_eV": -0.31}, "standard_errors": {"work_of_separation_J_per_m2": 0.03, "contact_potential_eV": 0.03, "shortest_distance_across_A": 0.02}, "definitions": {"work_of_separation_J_per_m2": "The energy to part the interface into two relaxed slabs, with the film still strained.", "shortest_distance_across_A": "The shortest distance between an atom of the substrate and one of the film.", "contact_potential_eV": "The film's work function less the substrate's, on the bare faces that join.", "standard_errors": "Rough allowances for tied endings, a field in a slab, charge in r²SCAN's bands or a semimetal's gap on the k-mesh. They aren't statistical, and leave out the method's own error."}, "search": ["the learned potential PET-MAD, with D3's dispersion, relaxed 32 placings of 2 pairs of endings, and has a work of separation of 3.51 J/m² for this one", "IrSi ends, before relaxing and in one cell of its face, in Ir₂Si₂, Ir₂Si₂ at 1.6 Å", "Pd₂Si ends, before relaxing and in one cell of its face, in Pd₃Si, Pd₃Si₂ at 1.7 Å"], "other_endings": ["in the same DFT with Pd₂Si ending in Pd₃Si₂, Pd₃Si at 1.7 Å, which ranks 0.06 J/m² behind: contact potential −0.38 eV and work of separation 3.28 J/m² (its joined cell's furthest atom, of Ir, moved 0.29 Å)", "another pair of endings ties with the first, in this ranking or in the potential's alone, so its values could have come first"], "bonding": "shortest distance across 2.25 Å (Pd–Si, the film's atom first); contacts within 1.17 times their covalent radii and 0.7 Å of both atoms' shortest: Pd–Si 8.7 per nm² at 2.25–2.52 Å, Si–Si 1.4 per nm² at 2.39 Å, Si–Ir 4.3 per nm² at 2.41–2.44 Å, Pd–Ir 10.1 per nm² at 2.73–3.13 Å", "structure": {"cell_A": [[0.0, 6.244, 0.0], [-11.058, 0.0, 0.0], [0.0, 0.0, 40.32]], "symbols": "Ir Ir Si Si Ir Ir Si Si Ir Ir Si Si Ir Ir Si Si Ir Ir Si Si Ir Ir Si Si Ir Ir Si Si Ir Ir Si Si Ir Ir Si Si Ir Ir Si Si Ir Ir Si Si Ir Ir Si Si Ir Ir Si Si Ir Ir Si Si Ir Ir Si Si Ir Ir Si Si Pd Pd Pd Si Si Pd Pd Pd Si Pd Pd Pd Si Si Pd Pd Pd Si Pd Pd Pd Si Si Pd Pd Pd Si Pd Pd Pd Si Si Pd Pd Pd Si Pd Pd Pd Si Si Pd Pd Pd Si Pd Pd Pd Si Si Pd Pd Pd Si Pd Pd Pd Si Si Pd Pd Pd Si Pd Pd Pd Si Si Pd Pd Pd Si", "substrate_atoms": 64, "positions_from_the_learned_potential_A": [[-2.68, 1.86, 7.31], [-5.44, 1.27, 7.32], [-1.73, 5.99, 7.19], [-4.49, 3.38, 7.19], [-2.74, 4.44, 8.61], [-11.04, 4.92, 8.61], [-3.77, 0.39, 8.73], [-1.01, 2.73, 8.73], [-2.78, 1.84, 10.39], [-5.54, 1.28, 10.39], [-1.76, 5.81, 10.36], [-4.52, 3.56, 10.36], [-2.78, 4.4, 12.0], [-0.02, 4.97, 12.0], [-3.77, 0.4, 12.0], [-1.0, 2.72, 12.0], [-2.79, 1.84, 13.62], [-5.55, 1.28, 13.62], [-1.78, 5.84, 13.64], [-4.53, 3.54, 13.65], [-2.77, 4.43, 15.29], [-0.02, 4.97, 15.28], [-3.77, 0.44, 15.28], [-1.04, 2.73, 15.24], [-2.81, 1.85, 16.99], [-5.56, 1.22, 16.89], [-1.82, 5.89, 16.93], [-4.5, 3.56, 16.98], [-2.84, 4.43, 18.56], [-0.1, 5.04, 18.31], [-3.82, 0.41, 18.56], [-1.01, 2.8, 18.5], [-8.2, 1.86, 7.31], [-10.97, 1.27, 7.32], [-7.26, 5.99, 7.19], [-10.02, 3.38, 7.19], [-8.27, 4.44, 8.61], [-5.51, 4.92, 8.61], [-9.3, 0.39, 8.73], [-6.54, 2.73, 8.73], [-8.31, 1.84, 10.39], [-0.01, 1.28, 10.39], [-7.29, 5.81, 10.36], [-10.05, 3.56, 10.36], [-8.31, 4.4, 12.0], [-5.55, 4.97, 12.0], [-9.3, 0.4, 12.0], [-6.53, 2.72, 12.0], [-8.32, 1.83, 13.63], [-0.03, 1.29, 13.62], [-7.28, 5.82, 13.64], [-10.06, 3.53, 13.65], [-8.29, 4.38, 15.27], [-5.52, 4.93, 15.31], [-9.32, 0.37, 15.23], [-6.52, 2.7, 15.25], [-8.34, 1.8, 16.87], [-0.06, 1.34, 16.87], [-7.3, 5.78, 16.95], [-10.04, 3.51, 16.91], [-8.39, 4.32, 18.57], [-5.64, 4.87, 18.58], [-9.35, 0.33, 18.4], [-6.61, 2.68, 18.3], [-6.24, 4.94, 33.13], [-10.28, 5.54, 33.13], [-8.8, 1.81, 33.13], [-6.6, 0.99, 32.86], [-8.43, 4.11, 32.86], [-8.12, 6.0, 31.31], [-10.28, 3.44, 31.32], [-6.92, 2.88, 31.31], [-10.28, 0.98, 31.39], [-6.19, 4.93, 29.52], [-10.28, 5.6, 29.52], [-8.84, 1.81, 29.52], [-6.61, 1.01, 29.45], [-8.43, 4.13, 29.45], [-8.09, 5.98, 27.71], [-10.3, 3.47, 27.71], [-6.94, 2.87, 27.71], [-10.28, 0.99, 27.71], [-6.19, 4.93, 25.89], [-10.28, 5.6, 25.89], [-8.84, 1.81, 25.89], [-6.61, 1.01, 25.89], [-8.43, 4.13, 25.89], [-8.05, 6.09, 24.11], [-10.3, 3.48, 24.13], [-6.95, 2.81, 24.11], [-10.2, 1.01, 24.05], [-6.37, 4.89, 22.28], [-10.08, 5.54, 22.23], [-8.86, 2.02, 22.16], [-6.65, 1.03, 22.35], [-8.47, 4.22, 21.0], [-7.82, 0.19, 20.33], [-10.71, 3.39, 20.44], [-6.63, 2.77, 20.56], [-10.41, 0.92, 20.45], [-0.71, 1.81, 33.13], [-4.76, 2.42, 33.13], [-3.27, 4.93, 33.13], [-1.07, 4.11, 32.86], [-2.9, 0.99, 32.86], [-2.59, 2.87, 31.31], [-4.75, 0.32, 31.32], [-1.39, 6.0, 31.31], [-4.75, 4.1, 31.39], [-0.66, 1.81, 29.52], [-4.75, 2.48, 29.52], [-3.31, 4.93, 29.52], [-1.08, 4.13, 29.45], [-2.9, 1.0, 29.45], [-2.56, 2.86, 27.71], [-4.77, 0.35, 27.71], [-1.41, 6.0, 27.71], [-4.75, 4.12, 27.71], [-0.67, 1.81, 25.89], [-4.75, 2.48, 25.89], [-3.31, 4.94, 25.89], [-1.08, 4.13, 25.89], [-2.9, 1.01, 25.89], [-2.56, 2.79, 24.14], [-4.85, 0.34, 24.07], [-1.34, 5.96, 24.1], [-4.84, 4.12, 24.08], [-0.69, 1.76, 22.33], [-4.66, 2.5, 22.34], [-3.27, 4.86, 22.4], [-0.98, 4.12, 22.42], [-2.89, 0.92, 22.34], [-2.68, 2.06, 20.14], [-4.8, 0.3, 20.73], [-1.38, 5.82, 20.64], [-4.34, 4.0, 20.41]], "relaxed_positions_A": [[-2.68, 1.86, 7.31], [-5.44, 1.27, 7.32], [-1.73, 5.99, 7.19], [-4.49, 3.38, 7.19], [-2.74, 4.44, 8.61], [-11.04, 4.92, 8.61], [-3.77, 0.39, 8.73], [-1.01, 2.73, 8.73], [-2.78, 1.84, 10.39], [-5.54, 1.28, 10.39], [-1.76, 5.81, 10.36], [-4.52, 3.56, 10.36], [-2.78, 4.4, 12.0], [-0.02, 4.97, 12.0], [-3.77, 0.4, 12.0], [-1.0, 2.72, 12.0], [-2.78, 1.86, 13.61], [-5.53, 1.27, 13.62], [-1.79, 5.85, 13.63], [-4.54, 3.54, 13.64], [-2.79, 4.42, 15.28], [-0.03, 4.97, 15.27], [-3.76, 0.43, 15.25], [-1.04, 2.74, 15.22], [-2.77, 1.86, 16.98], [-5.51, 1.23, 16.84], [-1.82, 5.9, 16.89], [-4.49, 3.52, 16.92], [-2.84, 4.44, 18.53], [-0.11, 5.02, 18.25], [-3.81, 0.41, 18.53], [-0.99, 2.77, 18.48], [-8.2, 1.86, 7.31], [-10.97, 1.27, 7.32], [-7.26, 5.99, 7.19], [-10.02, 3.38, 7.19], [-8.27, 4.44, 8.61], [-5.51, 4.92, 8.61], [-9.3, 0.39, 8.73], [-6.54, 2.73, 8.73], [-8.31, 1.84, 10.39], [-0.01, 1.28, 10.39], [-7.29, 5.81, 10.36], [-10.05, 3.56, 10.36], [-8.31, 4.4, 12.0], [-5.55, 4.97, 12.0], [-9.3, 0.4, 12.0], [-6.53, 2.72, 12.0], [-8.3, 1.84, 13.62], [-0.01, 1.27, 13.62], [-7.3, 5.83, 13.64], [-10.07, 3.52, 13.63], [-8.31, 4.38, 15.28], [-5.55, 4.95, 15.32], [-9.32, 0.36, 15.2], [-6.53, 2.72, 15.22], [-8.3, 1.81, 16.83], [-0.01, 1.31, 16.83], [-7.31, 5.82, 16.91], [-10.05, 3.49, 16.88], [-8.38, 4.34, 18.5], [-5.62, 4.9, 18.46], [-9.35, 0.35, 18.41], [-6.61, 2.68, 18.26], [-6.26, 4.94, 33.12], [-10.3, 5.55, 33.12], [-8.81, 1.82, 33.12], [-6.62, 1.0, 32.85], [-8.45, 4.12, 32.85], [-8.13, 6.0, 31.3], [-10.3, 3.45, 31.31], [-6.94, 2.88, 31.3], [-10.3, 0.99, 31.38], [-6.21, 4.94, 29.51], [-10.3, 5.61, 29.51], [-8.86, 1.82, 29.51], [-6.62, 1.02, 29.44], [-8.44, 4.13, 29.44], [-8.11, 5.99, 27.7], [-10.32, 3.48, 27.7], [-6.96, 2.88, 27.7], [-10.3, 1.0, 27.7], [-6.21, 4.94, 25.88], [-10.3, 5.61, 25.88], [-8.85, 1.82, 25.88], [-6.63, 1.01, 25.88], [-8.45, 4.14, 25.88], [-8.06, 6.15, 24.09], [-10.34, 3.49, 24.11], [-6.93, 2.79, 24.1], [-10.22, 1.03, 24.04], [-6.42, 4.88, 22.28], [-10.09, 5.56, 22.23], [-8.88, 2.05, 22.14], [-6.67, 1.04, 22.35], [-8.53, 4.24, 20.91], [-7.8, 0.18, 20.33], [-10.76, 3.43, 20.44], [-6.68, 2.79, 20.5], [-10.43, 0.98, 20.44], [-0.73, 1.82, 33.12], [-4.77, 2.43, 33.12], [-3.28, 4.94, 33.12], [-1.09, 4.12, 32.85], [-2.92, 1.0, 32.85], [-2.6, 2.88, 31.3], [-4.77, 0.32, 31.31], [-1.41, 6.01, 31.3], [-4.77, 4.11, 31.38], [-0.68, 1.82, 29.51], [-4.77, 2.49, 29.51], [-3.33, 4.94, 29.51], [-1.09, 4.14, 29.44], [-2.91, 1.01, 29.44], [-2.58, 2.87, 27.7], [-4.79, 0.36, 27.7], [-1.43, 6.0, 27.7], [-4.77, 4.12, 27.7], [-0.68, 1.82, 25.88], [-4.77, 2.49, 25.88], [-3.32, 4.94, 25.88], [-1.1, 4.14, 25.88], [-2.92, 1.02, 25.88], [-2.6, 2.8, 24.13], [-4.87, 0.32, 24.03], [-1.34, 5.96, 24.08], [-4.84, 4.11, 24.05], [-0.72, 1.78, 22.33], [-4.69, 2.5, 22.27], [-3.28, 4.85, 22.34], [-0.99, 4.15, 22.43], [-2.92, 0.92, 22.35], [-2.71, 2.04, 20.11], [-4.84, 0.25, 20.68], [-1.37, 5.84, 20.58], [-4.37, 3.97, 20.33]], "largest_force_eV_per_A": 0.035}, "notes_on_the_results": {"warnings": ["The joined cell has rearranged, moving an atom of Si in Pd₂Si by 1.3 Å, and another search could end elsewhere."]}, "run_times": ["structure search with the learned potential PET-MAD and D3 (136 atoms): 296 s on 16 vCPUs (AMD EPYC).", "r²SCAN+rVV10 relaxation of a slab in our DFT code, 5 runs (64 to 136 atoms): 76 to 564 s each on 16 vCPUs (AMD EPYC).", "r²SCAN+rVV10 single point of a slab in our DFT code, 5 runs (64 to 136 atoms): 103 to 447 s each on 16 vCPUs (AMD EPYC, Intel Xeon)."]}